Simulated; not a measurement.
{"formula": "Zr2ON2", "space_group": "P1", "property": "surface energy and band edges", "of": {"face": "(0 1 0)", "terminations": ["Zr3O2N4, with Zr at 0.24 Å beneath it as cut", "ZrN2, with Zr2ON at 0.28 Å beneath it as cut"]}, "method": {"name": "r²SCAN on a slab", "program": "dft"}, "notes": ["The cut breaks 9.6 Zr–N (2.12 to 2.21 Å) and 6.9 Zr–O (2.15 to 2.32 Å) bonds per nm², for the two new faces together.", "The slab's two sides differ, so its energy and stress are their means, and any pair of numbers is in the order of the terminations.", "The slab is bare and stoichiometric. A learned potential (PET-OMat) chose its cut.", "The remaining notes are on the crystal's structure and ground state.", "The gap in r²SCAN is typically 20 to 30% too narrow, by our tests."], "caution": "Some of these results are doubtful; see the notes after them.", "values": {"mean_surface_energy_J_per_m2": null, "ionisation_energy_eV": null, "electron_affinity_eV": null}, "structure": {"cell": {"a": 8.772, "b": 8.777, "c": 8.796, "alpha": 109.43, "beta": 109.42, "gamma": 109.43}, "sites": [["Zr", "1a", 0, 0, 0], ["Zr", "1a", 0.0034, 0.5009, 0.4927], ["Zr", "1a", 0.0417, 0.7843, 0.3204], ["Zr", "1a", 0.2204, 0.7494, 0.0427], ["Zr", "1a", 0.2468, 0.0384, 0.7793], ["Zr", "1a", 0.255, 0.5306, 0.274], ["Zr", "1a", 0.2833, 0.3145, 0.5337], ["Zr", "1a", 0.4686, 0.2919, 0.2493], ["Zr", "1a", 0.5011, 0.0689, 0.5691], ["Zr", "1a", 0.5083, 0.5642, 0.0707], ["Zr", "1a", 0.5472, 0.7828, 0.8189], ["Zr", "1a", 0.7258, 0.2554, 0.0321], ["Zr", "1a", 0.7561, 0.5425, 0.7958], ["Zr", "1a", 0.7682, 0.0334, 0.2855], ["Zr", "1a", 0.7939, 0.8163, 0.5347], ["Zr", "1a", 0.9738, 0.2852, 0.7532], ["O", "1a", 0.2691, 0.9977, 0.0209], ["O", "1a", 0.2881, 0.5862, 0.5601], ["O", "1a", 0.4779, 0.9811, 0.7651], ["O", "1a", 0.4828, 0.814, 0.0487], ["O", "1a", 0.5336, 0.2929, 0.51], ["O", "1a", 0.7093, 0.0237, 0.5082], ["O", "1a", 0.7205, 0.2746, 0.3046], ["O", "1a", 0.9924, 0.5461, 0.7497], ["N", "1a", 0.0186, 0.7618, 0.5628], ["N", "1a", 0.0258, 0.2645, 0.5219], ["N", "1a", 0.0286, 0.0806, 0.7959], ["N", "1a", 0.2144, 0.2612, 0.255], ["N", "1a", 0.222, 0.4937, 0.0114], ["N", "1a", 0.2513, 0.0718, 0.5507], ["N", "1a", 0.3071, 0.8094, 0.3191], ["N", "1a", 0.4964, 0.303, 0.0142], ["N", "1a", 0.5145, 0.5245, 0.8152], ["N", "1a", 0.528, 0.5654, 0.3303], ["N", "1a", 0.7394, 0.7598, 0.7379], ["N", "1a", 0.7636, 0.3014, 0.8239], ["N", "1a", 0.7889, 0.7995, 0.2727], ["N", "1a", 0.7944, 0.0447, 0.0563], ["N", "1a", 0.9824, 0.4986, 0.2432], ["N", "1a", 0.984, 0.7709, 0.0531]], "relaxed_in": "r²SCAN", "starting_structure": "a calculated one from the Materials Project", "slab": {"atoms": 120, "thickness_A": 21.5, "surface_cell": {"a": 8.77, "b": 8.8, "gamma": 70.6}}}, "ground_state": {"method": "r²SCAN", "program": "dft", "energy_above_hull_meV_per_atom": 0, "magnetic_order": "none"}, "notes_on_the_results": {"notes": ["As cut, the slab has an electric field inside, from a polar cut or from charge that passes between its sides, and it wasn't relaxed. Another termination of this face needn't have one. Such a field tilts a slab's levels, and makes its energy depend on its thickness. So its figures are unreliable, and none is given as a value."], "on_the_method": {"known_error": "None applies, since it gives no value."}}, "run_times": {"this_property": ["The learned potential PET-OMat, first guess at the structure, which DFT may not use (40 atoms): 12 s on 4 vCPUs (AMD EPYC).", "The learned potential PET-OMat, screening and relaxations of candidate slabs, 7 runs: from 86 s (at most 128 atoms, 1 face) to 6.5 min (at most 128 atoms, 12 faces) on 16 vCPUs, summing to 19 min.", "r²SCAN single point, 27 runs: from 10 s (40 atoms, 36 k-points) to 13 min (120 atoms, 49 k-points, cell with vacuum) on 16 vCPUs, summing to 97 min.", "r²SCAN single point with band energies, 2 runs (40 atoms, bands at 1 k-point): 14 s (18 k-points) and 23 s (3×3×3 k-mesh) on 16 vCPUs (Intel Xeon).", "HSE06 single point with band energies (40 atoms, 3×3×3 k-mesh, bands at 2 k-points): 69 s on 32 vCPUs (AMD EPYC).", "Together these used 32 vCPU-hours.", "These runs were for 10 cuts of its faces together."]}}